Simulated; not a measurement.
{"formula": "CaNiRuAs2", "space_group": "I-4m2", "property": "Bader charges", "method": {"name": "r²SCAN, with Bader's analysis of the density", "program": "our DFT code", "known_error": "In our tests on over 100 crystals, our DFT code's and VASP's mean charges of an element differed by 0.01 e in the median, and by about 0.3 e at most, in perchlorates, where our DFT code's match a calculation with all the electrons."}, "notes": ["A Bader charge is not an oxidation state: in a salt it's usually smaller, and in an alloy it also counts how the atoms share the space.", "Our own script averages the atoms' charges, and gives any maximum of the density on a bond between two like atoms of a non-metal or metalloid to those atoms.", "Electrons between the atoms, as in an electride, count as an atom's unless the density has a maximum there."], "caution": "The crystal's structure or ground state is in some doubt; see the notes after the results.", "values": {"mean_charges_e": {"Ca": 1.44, "Ni": 0.05, "Ru": -0.22, "As": -0.63}, "mean_basin_volumes_Å3": {"Ca": 14.0, "Ni": 12.9, "Ru": 18.1, "As": 22.2}}, "structure": {"cell": {"a": 3.924, "c": 11.61}, "sites": [["Ca", "2a", 0, 0, 0], ["Ni", "2c", 0, 0.5, 0.25], ["Ru", "2d", 0, 0.5, 0.75], ["As", "4e", 0, 0, 0.3675]], "relaxed_in": "r²SCAN", "starting_structure": "a calculated one from the Alexandria database"}, "ground_state": {"method": "r²SCAN", "program": "our DFT code", "energy_above_hull_meV_per_atom": 70, "magnetic_order": "ferromagnetic", "kind_of_order_is_decided_in_this_method": false}, "notes_on_the_results": {"notes": ["The remaining notes are on the crystal's structure and ground state.", "The magnetic order is undecided, since the lowest states are too close to rank with confidence. DFT often gives a metal weak moments that the real one lacks, so this one's may not be real."]}, "run_times": {"this_property": ["Our DFT code, r²SCAN single point with Bader charges (5 atoms, 972 k-points, spin-polarised): 2.1 min on 4 vCPUs (Intel Xeon)."]}}